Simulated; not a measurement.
{"formula": "LiNi3Ge", "space_group": "Cmcm", "property": "plasma frequency and Fermi velocity", "method": {"name": "r²SCAN", "program": "The DFT code and BoltzTraP2 26.3.1", "known_error": "In our tests on 28 metals, its plasma frequencies missed the measured ones by 13% in the median and were mostly too high, most of all in the magnets Fe and FeSn, at 1.7 and 2.6 times the measured."}, "notes": ["BoltzTraP2 interpolated the bands from 2185 irreducible k-points. The sums over the Fermi surface are at 300 K, without spin–orbit coupling. The plasma frequency is Drude's, unscreened. All electrons are taken to have one mean free path λ, which isn't calculated. Correlations that make electrons heavier are left out."], "values": {"plasma_frequency_eV": 4.75, "rms_fermi_velocity_1e5_m_per_s": 4.56, "resistivity_times_mean_free_path_1e-16_ohm_m2": 10.7, "lowest_plasma_frequency_eV": 4.09, "highest_plasma_frequency_eV": 5.41, "resistivity_times_mean_free_path_along_best_axis_1e-16_ohm_m2": 9.03, "resistivity_times_mean_free_path_along_worst_axis_1e-16_ohm_m2": 12.7}, "structure": {"cell": {"a": 3.695, "b": 15.941, "c": 3.702}, "sites": [["Li", "4c", 0, 0.1491, 0.25], ["Ni", "4c", 0, 0.5512, 0.25], ["Ni", "4c", 0, 0.7504, 0.25], ["Ni", "4c", 0, 0.9485, 0.25], ["Ge", "4c", 0, 0.3502, 0.25]], "relaxed_in": "r²SCAN", "starting_structure": "a calculated one from the Alexandria database"}, "ground_state": {"method": "r²SCAN", "program": "dft", "energy_above_hull_meV_per_atom": 35, "magnetic_order": "none"}, "notes_on_the_results": {"notes": ["The plasma frequency is 5.41 eV along b, 4.64 along c and 4.09 along a, with a root mean square of 4.75. On their own k-mesh, these sums have 0.45 states per eV and atom at the Fermi level.", "The resistivity times λ is 9.03 × 10⁻¹⁶ Ω m² along b, 10.9 along c and 12.7 along a, with a harmonic mean of 10.7."]}, "run_times": {"this_property": ["r²SCAN single point with band energies, 8 runs (10 atoms, 432 k-points): from 6 s (bands at 135 k-points) to 46 s (bands at 320 k-points) on 16 vCPUs (Intel Xeon), summing to 2.8 min.", "BoltzTraP2, band interpolation and Boltzmann transport, 4 runs (10 atoms, 9 bands): from 5 s (335 irreducible k-points) to 40 s (2,185 irreducible k-points) on 4 vCPUs (AMD EPYC), summing to 63 s.", "Together these used 50 vCPU-minutes."]}}